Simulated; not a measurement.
{"formula": "Y3AuZn3", "space_group": "Imm2", "property": "magnetic ground state among collinear orders", "method": {"name": "r²SCAN", "program": "dft", "known_error": "On metals with no moment on V to Ni or in an f shell in our tests, it told rightly whether a magnet has a net moment or is an antiferromagnet in 4 of 7, gave moments to 7 of 18 that have no magnetic order, and made weak magnets' moments several times too large. Its competing phases and elements may have used any of our builds. Put on one zero, their energies agreed within 0.13 meV per atom in nine of ten, but about one magnetic run in fifty ended in another state."}, "notes": ["The moments are spins alone, and a site's is that within a sphere whose radius is about 0.4 of its atom's shortest bond.", "A label such as Y1 counts that element's sites, in the structure's order.", "The values with spin–orbit coupling rest on a further run, with no atom moved and the spins started along c. All the others leave it out.", "The polarisation is averaged over about 0.1 eV."], "caution": "Some of these results are doubtful; see the notes after them.", "structure": {"cell": {"a": 3.702, "b": 4.389, "c": 19.272}, "sites": [["Y", "2a", 0, 0, 0], ["Y", "2a", 0, 0, 0.3807], ["Y", "2b", 0, 0.5, 0.1869], ["Au", "2b", 0, 0.5, 0.6246], ["Zn", "2a", 0, 0, 0.5455], ["Zn", "2a", 0, 0, 0.8273], ["Zn", "2b", 0, 0.5, 0.7581]], "relaxed_in": "r²SCAN", "starting_structure": "a calculated one from the Alexandria database"}, "values": {"magnetic_order": "ferromagnetic", "kind_of_order_is_decided_in_this_method": false, "net_moment_μB_per_formula_unit": 0.79, "magnetisation_T": 0.059, "site_moments_μB": {"Y1": 0.14, "Y2": 0.16}, "spin_polarisation_at_fermi_level_percent": 17, "with_spin_orbit": {"sizes_of_spin_moments_μB": {"Y": {"from": 0.01, "to": 0.15}}, "net_spin_moment_μB_per_formula_unit": 0.75}, "without_it_on_the_same_k_points": {"sizes_of_spin_moments_μB": {"Y": {"from": 0.0, "to": 0.15}}, "net_spin_moment_μB_per_formula_unit": 0.76}, "list_of_orders": [{"order": "parallel spins", "energy_meV_per_magnetic_atom": 0}, {"order": "spins opposed in all of the Y2–Y2 pairs at 10.05 Å", "energy_meV_per_magnetic_atom": 4.7}, {"order": "no moments", "energy_meV_per_magnetic_atom": 19.5}]}, "ground_state": {"method": "r²SCAN", "program": "dft", "energy_above_hull_meV_per_atom": 63}, "notes_on_the_results": {"notes": ["By their coarse meshes of k-points, the list's energies can be several meV off.", "The magnetic order is undecided, since the lowest states are too close to rank with confidence. The values are for one of them. DFT often gives a metal weak moments that the real one lacks, so this one's may not be real.", "This is the lowest state found from eight collinear starts. The list's distances and energies, per magnetic atom, are from rougher runs with fewer k-points, on the structure relaxed from parallel spins. The atoms that count as magnetic here are 2/3 of the Y."]}}